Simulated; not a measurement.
{"formula": "RbInS2", "space_group": "C2/c", "property": "relaxed structure and ground state", "method": {"name": "LAK", "program": "VASP 6.6.1", "in_general": "The crystal is relaxed with density functional theory in VASP, a plane-wave PAW code, using LAK, a meta-GGA functional, with spin. DFT starts from a learned potential's guess (PET-MAD or PET-OMat) where that lies near the starting structure, and from the starting structure too where the guess goes far. A few collinear magnetic orders are tried wherever a moment survives, and the relaxation keeps the starting symmetry unless such an order lowers it. All this is at 0 K, for perfectly ordered crystals, without zero-point energy, spin–orbit coupling, a Hubbard U or long-range dispersion forces. VASP gives the energies, forces and stresses, and our own optimiser moves the atoms and the cell, with the stress corrected for the finite cutoff."}, "structure": {"cell": {"a": 11.265, "b": 11.265, "c": 15.643, "beta": 100.49}, "sites": [["Rb", "8f", 0.0344, 0.1877, 0.3849], ["Rb", "8f", 0.2154, 0.4392, 0.1135], ["In", "8f", 0.101, 0.1881, 0.6579], ["In", "8f", 0.1473, 0.4361, 0.8424], ["S", "4e", 0, 0.4311, 0.25], ["S", "4e", 0, 0.9449, 0.25], ["S", "8f", 0.047, 0.3128, 0.9406], ["S", "8f", 0.2022, 0.0622, 0.5615], ["S", "8f", 0.2428, 0.1884, 0.2493]], "relaxed_in": "LAK", "starting_structure": "a measured one from the Crystallography Open Database", "before_relaxation": {"space_group": "C2/c", "cell": {"a": 11.065, "b": 11.064, "c": 15.58, "beta": 100.24}, "sites": [["Rb", "8f", 0.0349, 0.1875, 0.3878], ["Rb", "8f", 0.2155, 0.4381, 0.1122], ["In", "8f", 0.1018, 0.1883, 0.6598], ["In", "8f", 0.1467, 0.4367, 0.8404], ["S", "4e", 0, 0.4285, 0.25], ["S", "4e", 0, 0.9464, 0.25], ["S", "8f", 0.0467, 0.3128, 0.938], ["S", "8f", 0.2034, 0.0625, 0.5638], ["S", "8f", 0.2412, 0.1878, 0.2498]]}}, "values": {"volume_Å3_per_atom": 30.5, "density_g_per_cm3": 3.6, "formation_energy_eV_per_atom": -1.25, "band_gap_eV": 2.84, "least_direct_gap_eV": 2.84, "magnetic_order": "none"}, "measured": ["Measured at an unlisted temperature: a = 11.065 Å, b = 11.064 Å, c = 15.580 Å and β = 100.24° (Huang et al., Journal of Solid State Chemistry 178, 2128, 2005; COD 1535651). The relaxed volume is 4.0% larger. In the measured cell, the relaxed fractional coordinates put every atom within 0.05 Å of its measured place."], "notes_on_the_results": {"notes": ["Relaxed RbInS₂: space group C2/c, 32 atoms in the primitive cell, 30.50 Å³ per atom, 3.60 g/cm³", "Neighbours: Rb1 has 8 S (6 at 3.35 to 3.44 and 2 at 4.07 Å) and 2 Rb at 3.97 and 4.00 Å. Rb2 has 8 S (6 at 3.33 to 3.51 and 2 at 4.04 to 4.09 Å), 2 Rb at 3.97 and 4.00 Å and 3 In (2 at 4.05 and 1 at 4.17 Å). In1 and In2 have 4 S at 2.49 Å [InS₄ tetrahedron]. S1, S2 and S5 have 2 In at 2.49 Å (106° apart) and 4 Rb at 3.43 to 3.51 Å. S3 and S4 have 2 In at 2.49 Å (105 to 107° apart) and 4 Rb (2 at 3.33 to 3.36 and 2 at 4.04 to 4.09 Å). The shortest In–In distance is 3.95 Å.", "Formation energy: −1.250 eV per atom, from bcc Rb (space group Im-3m), tetragonal In (space group I4/mmm) and orthorhombic S₈ (space group Fddd).", "Magnetism: no moments survive from a start with parallel spins.", "Band gap (LAK): 2.84 eV, direct, at Γ."]}, "run_times": {"this_calculation": ["The learned potential PET-MAD, first guess at the structure, which DFT may not use (32 atoms): 13 s on 4 vCPUs (AMD EPYC).", "VASP, LAK single point, 2 runs (32 atoms): 9.9 min (9 k-points, spin-polarised, light settings) and 26 min (24 k-points) on 16 vCPUs (AMD EPYC).", "The learned potential PET-OMat, finite-difference Hessian to precondition DFT's relaxation (32 atoms): 13 s on 4 vCPUs (Intel Xeon).", "VASP, LAK relaxation (32 atoms, 9 k-points, 7 steps): 40 min on 16 vCPUs (AMD EPYC).", "VASP, LAK single point with band energies (32 atoms, 12 k-points, bands at 70 k-points): 78 min on 16 vCPUs (AMD EPYC).", "Together these used 41 vCPU-hours."]}}